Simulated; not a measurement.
{"formula": "PdPt6Sb", "space_group": "P4/mmm", "property": "relaxed structure and formation energy", "method": {"name": "r²SCAN", "program": "our DFT code", "known_error": "On alloys and other crystals with few anions or none in our tests, it missed measured formation enthalpies by 0.05 eV per atom and volumes by 1.5% on average. Its competing phases and elements may have used any of our builds. Put on one zero, their energies agreed within 0.13 meV per atom in nine of ten, but about one magnetic run in fifty ended in another state."}, "notes": ["A learned potential took the relaxation's first steps, and DFT finished it. No distortion of lower symmetry was looked for, except any that an order of spins or orbitals brings, so the crystal may be unstable against one.", "The values with spin–orbit coupling rest on a further run, with no atom moved. All the others leave it out. In our tests on six compounds, our DFT code and VASP differed by 0.01 eV per atom on average in the coupling's effect on the formation energy.", "The hull is built from a list of measured and predicted phases of these elements, in the same method. Most of those were relaxed by a learned potential and then loosely by DFT, which in a few left the potential's cell as it was.", "In our tests the cohesive energies of 22 transition metals missed by 0.4 eV per atom on average, and a compound carries its elements' errors in proportion.", "The states at the Fermi level are averaged over about 0.1 eV.", "A label such as Pt1 counts that element's sites, in the structure's order.", "The formation energy is relative to fcc Pd (ferromagnetic in r²SCAN, unlike the real metal; the moments lower that metal by about 10 meV per Pd atom), fcc Pt and rhombohedral Sb.", "Our list of phases has no other structure of this formula, so none was compared."], "structure": {"cell": {"a": 4.003, "c": 7.903}, "sites": [["Pd", "1a", 0, 0, 0], ["Pt", "1c", 0.5, 0.5, 0], ["Pt", "1d", 0.5, 0.5, 0.5], ["Pt", "4i", 0, 0.5, 0.2472], ["Sb", "1b", 0, 0, 0.5]], "relaxed_in": "r²SCAN", "before_relaxation": {"source": "a calculated one from the Alexandria database", "space_group": "P4/mmm", "cell": {"a": 4.019, "c": 8.038}, "sites": [["Pd", "1a", 0, 0, 0], ["Pt", "1c", 0.5, 0.5, 0], ["Pt", "1d", 0.5, 0.5, 0.5], ["Pt", "4i", 0, 0.5, 0.2461], ["Sb", "1b", 0, 0, 0.5]]}}, "values": {"formation_energy_eV_per_atom": -0.092, "energy_above_hull_meV_per_atom": 68, "cohesive_energy_eV_per_atom": 5.18, "band_gap_eV": 0.0, "states_at_fermi_level_per_eV_per_atom": 1.15, "unenhanced_sommerfeld_coefficient_mJ_per_K2_per_mol_of_atoms": 2.7, "density_g_per_cm3": 18.34, "volume_Å3_per_atom": 15.83, "magnetic_order": "none", "formation_energy_with_spin_orbit_eV_per_atom": -0.073, "band_gap_with_spin_orbit_eV": 0.0, "states_at_fermi_level_with_spin_orbit_per_eV_per_atom": 1.05, "dimensions_of_bonding": 3, "is_polar": false, "nearest_neighbours_Å": {"Pd–Pt": 2.8, "Pt–Pt": 2.8, "Pt–Sb": 2.83}, "neighbours": {"Pd": "12 Pt (8 at 2.80 and 4 at 2.83 Å) [cuboctahedron]", "Pt1": "8 Pt at 2.80 Å and 4 Pd at 2.83 Å [cuboctahedron]", "Pt2": "8 Pt at 2.83 Å and 4 Sb at 2.83 Å [cuboctahedron]", "Pt3": "2 Pd at 2.80 Å, 8 Pt (2 at 2.80 and 6 at 2.83 Å) and 2 Sb at 2.83 Å [cuboctahedron]", "Sb": "12 Pt at 2.83 Å [cuboctahedron]"}, "shortest_distances_of_other_pairs_Å": {"Pd–Sb": 3.95}, "lowest_mixture_of_other_formulas": [{"formula": "Pt", "share_of_atoms": 0.555}, {"formula": "Pt5Sb2", "space_group": "Cmcm", "share_of_atoms": 0.273, "formation_energy_eV_per_atom": -0.302, "structure_is_by_analogy": true}, {"formula": "Pd8Sb3", "space_group": "R-3c", "share_of_atoms": 0.172, "formation_energy_eV_per_atom": -0.45, "structure_is_from": "the Materials Project"}], "energy_above_that_mixture_meV_per_atom": 68}, "notes_on_the_results": {"notes": ["No lower state came from starting with parallel or opposed spins."]}, "run_times": {"relaxation_and_ground_state": ["The learned potential PET-MAD, first guess at the structure, which DFT may not use (8 atoms): 9 s on 4 vCPUs (AMD EPYC).", "Our DFT code, r²SCAN single point, 17 runs (8 atoms): from 5 s (294 k-points, light settings) to 20 s (294 k-points, spin-polarised, light settings) on 4 vCPUs, summing to 3.7 min.", "Our DFT code, r²SCAN single point (16 atoms, 196 k-points, spin-polarised, light settings): 8 s on 16 vCPUs (AMD EPYC).", "Our DFT code, r²SCAN relaxation (8 atoms, 294 k-points, 7 steps): 11 s on 4 vCPUs (AMD EPYC).", "Our DFT code, r²SCAN relaxation (8 atoms, 810 k-points, 5 steps): 14 s on 16 vCPUs (Intel Xeon).", "Our DFT code, r²SCAN single point with band energies (8 atoms, 384 k-points, bands at 160 k-points): 9 s on 4 vCPUs (AMD EPYC).", "Our DFT code, r²SCAN single point with density of states (8 atoms, 144 k-points, 1,152-point k-mesh for the density of states): 15 s on 4 vCPUs (AMD EPYC).", "Our DFT code, r²SCAN+SOC single point with density of states (8 atoms, 144 k-points, 1,152-point k-mesh for the density of states): 9 s on 16 vCPUs (AMD EPYC).", "Together these used 26 vCPU-minutes."]}}